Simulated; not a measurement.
{"formula": "Ba2La2CoTe2O12", "space_group": "R-3", "property": "orbital make-up of the electronic states", "method": {"name": "r²SCAN+U (U = 2.3 eV on Co), with Löwdin's projections of the states", "program": "our DFT code", "known_error": "In our tests on eleven compounds of Cr to Ni, VASP's U, which acts on other orbitals than our DFT code's, gave the d states 1 to 9 points more of the valence edge, in one made the lowest empty state another band's, and moved the d states' centre up by up to 0.4 eV and the anion's p down by up to 0.6 in the five where those were compared, while another choice of orbitals often changes a share by 10 to 60% of itself."}, "notes": ["Our DFT code projects the states on free atoms' orbitals, made orthogonal by Löwdin's method, and our own script averages over energy, so counts and shares are approximate.", "A shell's centre is the mean energy of the middle 80% of its filled states, over all its element's atoms, and its marks are the means around their 10% and 90% points. Its count includes its share of the bonds, so a formally empty shell has one too.", "What a shell has below the lowest energy that is counted, as in the 2s bands of N, O and F, is left out, so its count can be short.", "Energies are from the valence-band top, and states are counted down to −12 eV, or −17 for Ba 5p and Te 5s. A shell may have gaps between its marks, so its centre is a mean and needn't be a level. Weight in a distant band can pull a mark far out, and the centre too.", "The U lowers the filled states of the shell that it acts on and raises the empty ones, so these figures depend on its size.", "The shares of the highest filled and the lowest empty state are means over any states that are degenerate with them. Those within 0.3 eV can differ, since a flatter band nearby can outweigh that state.", "The rest of the states lies in shells that aren't named, such as most elements' outer s, or in no orbital, as between the atoms. Most metals' empty p shells aren't projected on, so their neighbours' counts and shares take in part of that weight.", "The empty d shell of Ba is projected on for the shares, and not for the counts.", "The d shells of Ba and La are wide enough to take in part of the neighbours' states, so their weight in the filled states can be too high.", "The f shell of La is empty in the free atom, so its count is mixed in from other states, and its weight in the filled states depends much on the projection.", "r²SCAN puts the empty f levels of La too low, so their share of the lowest empty states can be too high.", "These states are calculated without spin–orbit coupling, which would split Ba 5p and Te 5p.", "The remaining notes are on the crystal's structure and ground state.", "In our tests on oxides, the gap in r²SCAN with a U missed measured ones by 0.5 eV on average, and was about as often too wide as too narrow.", "r²SCAN+U can choose the wrong magnetic order, or give one to a crystal that really has none."], "caution": "The crystal's structure or ground state is in some doubt; see the notes after the results.", "values": {"filled_shells": {"Ba 5p": {"electrons_per_atom": 5.9, "centre_eV": -10.88, "lower_mark_eV": -11.3, "upper_mark_eV": -9.6}, "La 5d": {"electrons_per_atom": 1.1, "centre_eV": -2.84, "lower_mark_eV": -5.4, "upper_mark_eV": -1.2}, "La 4f": {"electrons_per_atom": 0.2, "centre_eV": -1.91, "lower_mark_eV": -4.6, "upper_mark_eV": -0.8}, "Co 3d": {"electrons_per_atom": 7.2, "centre_eV": -2.46, "lower_mark_eV": -5.0, "upper_mark_eV": -0.1}, "Te 5s": {"electrons_per_atom": 0.7, "centre_eV": -9.27, "lower_mark_eV": -10.9, "upper_mark_eV": -7.9}, "Te 5p": {"electrons_per_atom": 1.2, "centre_eV": -5.38, "lower_mark_eV": -6.0, "upper_mark_eV": -3.6}, "O 2p": {"electrons_per_atom": 5.0, "centre_eV": -2.38, "lower_mark_eV": -5.6, "upper_mark_eV": -0.8}}, "shares_within_0.3_eV_of_the_valence_band_top_percent": {"Co 3d": 61, "O 2p": 36, "La 5d": 1, "the rest": 1}, "shares_within_0.3_eV_of_the_conduction_band_bottom_percent": {"Co 3d": 28, "O 2p": 25, "Te 5s": 20, "La 4f": 4, "Ba 5d": 4, "La 5d": 1, "the rest": 18}, "shares_of_the_highest_filled_state_percent": {"Co 3d": 60, "O 2p": 38, "La 5d": 1, "the rest": 1}, "shares_of_the_lowest_empty_state_percent": {"O 2p": 32, "Te 5s": 24, "La 4f": 4, "Co 3d": 2, "Ba 5d": 1, "the rest": 36}}, "structure": {"cell": {"a": 5.721, "c": 27.725}, "sites": [["Ba", "6c", 0, 0, 0.1367], ["La", "6c", 0, 0, 0.2894], ["Co", "3a", 0, 0, 0], ["Te", "6c", 0, 0, 0.4147], ["O", "18f", -0.0042, 0.4576, 0.8846], ["O", "18f", 0.0289, 0.5768, 0.2958]], "relaxed_in": "r²SCAN+U (U = 2.3 eV on Co)", "starting_structure": "a calculated one from the Open Quantum Materials Database"}, "ground_state": {"method": "r²SCAN+U", "program": "our DFT code", "energy_above_hull_meV_per_atom": 0, "magnetic_order": "antiferromagnetic"}, "notes_on_the_results": {"notes": ["The highest energy at which Ba 5p holds most of the states is −10.48 eV, and the next band begins 0.75 eV above that.", "The remaining notes are on the crystal's structure and ground state.", "The electrons with a U may settle in several states, and this is the lowest that a search found in this cell."]}, "run_times": {"this_property": ["Our DFT code, r²SCAN+U single point with density of states, 2 runs (38 atoms, 45 k-points, 360-point k-mesh for the density of states, spin-polarised): 6.8 to 9.1 min each on 16 vCPUs.", "Of these, the runs added for the analysis of the shells used 1.8 vCPU-hours.", "Of these, the runs added for the analysis of the band edges used 2.4 vCPU-hours."]}}